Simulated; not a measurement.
{"formula": "Ni5PtZn2", "space_group": "Cmmm", "property": "relaxed structure and formation energy", "method": {"name": "r²SCAN", "program": "dft", "known_error": "On magnetic metals in our tests, it missed measured formation enthalpies by 0.08 eV per atom and volumes by 2% on average. Its competing phases and elements may have used any of our builds. Put on one zero, their energies agreed within 0.13 meV per atom in nine of ten, but about one magnetic run in fifty ended in another state."}, "notes": ["A learned potential took the relaxation's first steps, and DFT finished it. No distortion of lower symmetry was looked for, except any that an order of spins or orbitals brings, so the crystal may be unstable against one.", "The values with spin–orbit coupling rest on a further run, with no atom moved and the spins started along c. All the others leave it out.", "The hull is built from a list of measured and predicted phases of these elements, in the same method. Most of those were relaxed by a learned potential and then loosely by DFT, which in a few left the potential's cell as it was.", "In our tests the cohesive energies of 22 transition metals missed by 0.4 eV per atom on average, and a compound carries its elements' errors in proportion.", "The states at the Fermi level are averaged over about 0.1 eV.", "A label such as Ni1 counts that element's sites, in the structure's order.", "The formation energy is relative to ferromagnetic fcc Ni, fcc Pt and hcp Zn.", "Our list of phases has no other structure of this formula, so none was compared.", "r²SCAN can give a metal moments that are too large, or that the real one lacks, and can choose the wrong order."], "values": {"formation_energy_eV_per_atom": -0.172, "energy_above_hull_meV_per_atom": 55, "cohesive_energy_eV_per_atom": 4.16, "band_gap_eV": 0.0, "states_at_fermi_level_per_eV_per_atom": 0.63, "unenhanced_sommerfeld_coefficient_mJ_per_K2_per_mol_of_atoms": 1.48, "density_g_per_cm3": 10.95, "volume_Å3_per_atom": 11.74, "magnetic_order": "ferromagnetic", "kind_of_order_is_decided_in_this_method": true, "net_moment_μB_per_formula_unit": 2.84, "formation_energy_with_spin_orbit_eV_per_atom": -0.168, "band_gap_with_spin_orbit_eV": 0.0, "states_at_fermi_level_with_spin_orbit_per_eV_per_atom": 0.65, "dimensions_of_bonding": 3, "is_polar": false, "nearest_neighbours_Å": {"Ni–Zn": 2.48, "Ni–Ni": 2.51, "Ni–Pt": 2.57}, "neighbours": {"Ni1": "4 Zn at 2.49 Å and 8 Ni (4 at 2.51 and 4 at 2.57 Å) [cuboctahedron]", "Ni2": "6 Ni (4 at 2.53 and 2 at 2.57 Å), 4 Zn at 2.56 Å and 2 Pt at 2.57 Å [cuboctahedron]", "Ni3": "4 Zn (2 at 2.48 and 2 at 2.65 Å), 6 Ni (2 at 2.51 and 4 at 2.53 Å) and 2 Pt at 2.60 Å [cuboctahedron]", "Pt": "8 Ni (4 at 2.57 and 4 at 2.60 Å) and 4 Zn at 2.58 Å [cuboctahedron]", "Zn": "10 Ni at 2.48 to 2.65 Å and 2 Pt at 2.58 Å [cuboctahedron]"}, "shortest_distances_of_other_pairs_Å": {"Zn–Zn": 3.48, "Pt–Pt": 3.57}, "lowest_mixture_of_other_formulas": [{"formula": "NiPtZn2", "space_group": "I4/mmm", "share_of_atoms": 0.5, "formation_energy_eV_per_atom": -0.454, "structure_is_from": "OQMD"}, {"formula": "Ni", "share_of_atoms": 0.5}], "energy_above_that_mixture_meV_per_atom": 55}, "structure": {"cell": {"a": 7.201, "b": 7.318, "c": 3.565}, "sites": [["Ni", "2a", 0, 0, 0], ["Ni", "4e", 0.25, 0.25, 0], ["Ni", "4j", 0, 0.242, 0.5], ["Pt", "2b", 0.5, 0, 0], ["Zn", "4h", 0.2419, 0, 0.5]], "relaxed_in": "r²SCAN", "before_relaxation": {"source": "a calculated one from the Alexandria database", "space_group": "Cmmm", "cell": {"a": 7.321, "b": 7.375, "c": 3.61}, "sites": [["Ni", "2a", 0, 0, 0], ["Ni", "4e", 0.25, 0.25, 0], ["Ni", "4j", 0, 0.2427, 0.5], ["Pt", "2b", 0.5, 0, 0], ["Zn", "4h", 0.2422, 0, 0.5]]}}, "run_times": {"relaxation_and_ground_state": ["The learned potential PET-OMat, first guess at the structure, which DFT may not use (8 atoms): 8 s on 4 vCPUs (AMD EPYC).", "r²SCAN single point, 10 runs (8 atoms): from 9 s (350 k-points, light settings) to 29 s (350 k-points, spin-polarised, light settings) on 4 vCPUs, summing to 2.2 min.", "r²SCAN single point, 11 runs (spin-polarised): from 14 s (8 atoms, 900 k-points) to 61 s (16 atoms, 192 k-points, light settings) on 16 vCPUs (AMD EPYC), summing to 5.0 min.", "r²SCAN relaxation, 2 runs (spin-polarised, 5 steps): 14 s (8 atoms, 384 k-points) and 61 s (16 atoms, 200 k-points) on 16 vCPUs (AMD EPYC).", "r²SCAN single point, 3 runs (16 atoms, spin-polarised, light settings): from 60 s (180 k-points) to 6.3 min (192 k-points) on 16 vCPUs (AMD EPYC), summing to 10 min.", "r²SCAN single point with band energies (8 atoms, 900 k-points, bands at 372 k-points, spin-polarised): 19 s on 16 vCPUs (AMD EPYC).", "r²SCAN single point with density of states (8 atoms, 216 k-points, 1,728-point k-mesh for the density of states, spin-polarised): 21 s on 16 vCPUs (AMD EPYC).", "r²SCAN+SOC single point with density of states (8 atoms, 216 k-points, 1,728-point k-mesh for the density of states): 30 s on 16 vCPUs (AMD EPYC).", "Together these used 4.8 vCPU-hours."]}}